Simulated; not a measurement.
{"formula": "KYbSiS4", "space_group": "P2_1", "property": "the band gap in LAK, TASK, mTASK or HLE17, semilocal stand-ins for a hybrid", "method": {"name": "a meta-GGA made for gaps, starting from the crystal as relaxed in r²SCAN", "program": "VASP 6.6.1", "settings": {"functional": "LAK"}, "run_in": "LAK", "in_general": "Each meta-GGA is self-consistent on the ground state's structure and magnetic order, without spin–orbit coupling. Against measured gaps, our mean signed errors for s–p semiconductors and for insulators over 4.5 eV were: TASK +0.1 and −0.5 eV, mTASK +0.4 and +0.5, LAK −0.2 and −2.4, HLE17 −0.3 and −1.7, and r²SCAN −0.6 and −2.5. All were low for oxides with empty d shells, and TASK averaged −0.7 in oxides and fluorides. VASP gives the levels, and our own scripts find the band edges. Any check in GPAW calls Libxc through a wrapper of our own for LAK and HLE17, and makes some of its PAW files afresh.", "caveats": ["In an insulator, potentials of this kind put the f levels of Yb too near the Fermi level. So a real gap that involves them usually comes out too small, and is often missing where the shell holds electrons."]}, "notes": ["In an insulator, potentials of this kind put the f levels of Yb too near the Fermi level. So a real gap that involves them usually comes out too small, and is often missing where the shell holds electrons."], "structure": {"cell": {"a": 6.398, "b": 6.619, "c": 8.54, "beta": 107.35}, "sites": [["K", "2a", 0.2347, 0, 0.4359], ["Yb", "2a", 0.2658, 0.97, 0.947], ["Si", "2a", 0.2797, 0.5182, 0.1737], ["S", "2a", 0.0735, 0.5758, 0.9329], ["S", "2a", 0.0827, 0.5195, 0.3313], ["S", "2a", 0.4779, 0.2479, 0.7804], ["S", "2a", 0.4717, 0.2515, 0.1973]], "relaxed_in": "r²SCAN", "starting_structure": "a measured one from the Crystallography Open Database"}, "values": {"band_gap_in_LAK_in_eV": 0.38, "excess_of_the_least_direct_gap_over_the_band_gap_in_LAK_in_eV": 0}, "notes_on_the_results": {"notes": ["Band gap in LAK, by VASP, on the structure and in the magnetic order that r²SCAN gave: 0.38 eV, direct. That is in the zone of the magnetic cell, which is twice as large as the crystal's primitive cell and folds its bands.", "Band gap in r²SCAN itself, by our DFT code in the ground state: 0.26 eV, direct.", "Moments within atomic spheres in LAK: Yb 0.77 μB (r²SCAN has 0.71)."]}, "run_times": {"this_calculation": ["VASP, LAK ground state and band-edge search, including its r²SCAN start (28 atoms, 36 k-points, spin-polarised): 10 h on 16 vCPUs (Intel Xeon)."]}}